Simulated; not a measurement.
{"formula": "La3Pd4Sb4", "space_group": "Immm", "property": "plasma frequency and Fermi velocity", "method": {"name": "r²SCAN", "program": "The DFT code and BoltzTraP2 26.3.1", "known_error": "In our tests on 28 metals, its plasma frequencies missed the measured ones by 13% in the median and were mostly too high, most of all in the magnets Fe and FeSn, at 1.7 and 2.6 times the measured."}, "notes": ["BoltzTraP2 interpolated the bands from 927 irreducible k-points. The sums over the Fermi surface are at 300 K, without spin–orbit coupling. The plasma frequency is Drude's, unscreened. All electrons are taken to have one mean free path λ, which isn't calculated. Correlations that make electrons heavier are left out."], "structure": {"cell": {"a": 4.412, "b": 4.628, "c": 26.568}, "sites": [["La", "2a", 0, 0, 0], ["La", "4j", 0.5, 0, 0.3454], ["Pd", "4i", 0, 0, 0.2529], ["Pd", "4j", 0.5, 0, 0.0957], ["Sb", "4i", 0, 0, 0.4458], ["Sb", "4j", 0.5, 0, 0.1942]], "relaxed_in": "r²SCAN", "starting_structure": "a calculated one from the Alexandria database"}, "values": {"plasma_frequency_eV": 2.37, "rms_fermi_velocity_1e5_m_per_s": 3.74, "resistivity_times_mean_free_path_1e-16_ohm_m2": 35.3, "lowest_plasma_frequency_eV": 1.4, "highest_plasma_frequency_eV": 2.77, "resistivity_times_mean_free_path_along_best_axis_1e-16_ohm_m2": 25.4, "resistivity_times_mean_free_path_along_worst_axis_1e-16_ohm_m2": 82.4}, "ground_state": {"method": "r²SCAN", "program": "dft", "energy_above_hull_meV_per_atom": 39, "magnetic_order": "none"}, "notes_on_the_results": {"notes": ["The plasma frequency is 2.77 eV along b, 2.69 along a and 1.40 along c, with a root mean square of 2.37. On their own k-mesh, these sums have 0.38 states per eV and atom at the Fermi level.", "The resistivity times λ is 25.4 × 10⁻¹⁶ Ω m² along b, 29.9 along a and 82.4 along c, with a harmonic mean of 35.3."]}, "run_times": {"this_property": ["r²SCAN single point with band energies, 7 runs (11 atoms, 200 k-points): from 11 s (bands at 142 k-points) to 43 s (bands at 927 k-points) on 16 vCPUs (AMD EPYC), summing to 3.4 min.", "BoltzTraP2, band interpolation and Boltzmann transport, 4 runs (11 atoms, 6 bands): from 4 s (67 irreducible k-points) to 8 s (927 irreducible k-points) on 4 vCPUs (AMD EPYC), summing to 20 s.", "Together these used 55 vCPU-minutes."]}}